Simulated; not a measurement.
{"formula": "SrS2O6", "space_group": "R3", "property": "electronic permittivity and Born charges", "method": {"name": "HSE06 perturbation theory, with the ions held, on the structure from r²SCAN+rVV10", "program": "dft", "known_error": "In our tests of HSE06 on 19 crystals without moments, the electronic permittivity was typically 2% from the measured one, and at worst 35% too low."}, "notes": ["The indices and the reflectance, at normal incidence, hold well below the gap and above the vibrations, and the polarisability is by Clausius and Mossotti's relation. A single permittivity is a mean over directions, and the single index and the reflectance follow from the mean electronic permittivity. The principal indices are listed lowest first, and the birefringence is their spread.", "Tensors have x along a and y in the plane of a and b, and a Born tensor is that of the atom at its site's listed position, with a row for each direction of the field. An element's sites are numbered in the structure's order.", "The structure's stability wasn't tested in HSE06.", "The remaining notes are on the crystal's structure and ground state.", "The gap in r²SCAN+rVV10 is typically 20 to 30% too narrow, by our tests."], "values": {"electronic_permittivity": 2.13, "refractive_index": 1.46, "principal_refractive_indices": [1.452, 1.464, 1.464], "birefringence": 0.012, "reflectance_below_the_gap": 0.035, "electronic_polarisability_Å3_per_formula_unit": 10.8, "electronic_permittivity_tensor": [[2.14, 0, 0], [0, 2.14, 0], [0, 0, 2.11]], "born_charges_e": [{"site": "Sr", "mean": 2.38, "tensor": [[2.68, 0.01, 0], [-0.01, 2.68, 0], [0, 0, 1.77]]}, {"site": "S1", "mean": 2.72, "tensor": [[2.88, 0.18, 0], [-0.18, 2.88, 0], [0, 0, 2.38]]}, {"site": "S2", "mean": 2.71, "tensor": [[2.92, -0.19, 0], [0.19, 2.92, 0], [0, 0, 2.3]]}, {"site": "O1", "mean": -1.3, "tensor": [[-0.76, -0.18, 0.09], [-0.24, -2.06, 0.13], [0.14, 0.4, -1.06]]}, {"site": "O2", "mean": -1.31, "tensor": [[-1.9, 0.43, -0.14], [0.49, -0.93, -0.01], [-0.39, 0.07, -1.09]]}]}, "structure": {"cell": {"a": 5.883, "c": 16.484}, "sites": [["Sr", "3a", 0, 0, 0], ["S", "3a", 0, 0, 0.2676], ["S", "3a", 0, 0, 0.3981], ["O", "9b", 0.1297, 0.4009, 0.0859], ["O", "9b", 0.1393, 0.7419, 0.9128]], "relaxed_in": "r²SCAN+rVV10", "starting_structure": "a calculated one from the Alexandria database"}, "ground_state": {"method": "r²SCAN+rVV10", "program": "dft", "energy_above_hull_meV_per_atom": 138, "magnetic_order": "none"}, "run_times": {"this_property": ["HSE06 single point (9 atoms, 16 k-points): 15 s on 16 vCPUs (Intel Xeon).", "HSE06 DFPT permittivity and Born charges with their ground state (9 atoms, 16 k-points, further k-points of its own for the field's response): 15 s on 16 vCPUs (AMD EPYC).", "Together these used 8.0 vCPU-minutes."]}}